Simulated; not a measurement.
{"formula": "Ti6InAl", "space_group": "P-6m2", "property": "Bader charges", "method": {"name": "r²SCAN, with Bader's analysis of the density", "program": "our DFT code", "known_error": "In our tests on over 100 crystals, our DFT code's and VASP's mean charges of an element differed by 0.01 e in the median, and by about 0.3 e at most, in perchlorates, where our DFT code's match a calculation with all the electrons."}, "notes": ["Sites are numbered by element in the order of the structure's list, and are given only where an element's atoms differ by 0.05 e or more.", "A Bader charge is not an oxidation state: in a salt it's usually smaller, and in an alloy it also counts how the atoms share the space.", "Our own script averages the atoms' charges, and gives any maximum of the density on a bond between two like atoms of a non-metal or metalloid to those atoms.", "Electrons between the atoms, as in an electride, count as an atom's unless the density has a maximum there."], "values": {"mean_charges_e": {"Ti": 0.48, "In": -1.63, "Al": -1.26}, "charges_of_unlike_sites_e": {"Ti1": 0.52, "Ti2": 0.44}, "mean_basin_volumes_Å3": {"Ti": 15.0, "In": 26.1, "Al": 22.6}}, "structure": {"cell": {"a": 5.827, "c": 4.731}, "sites": [["Ti", "3j", 0.4971, 0.5029, 0], ["Ti", "3k", 0.8325, 0.1675, 0.5], ["In", "1a", 0, 0, 0], ["Al", "1d", "1/3", "2/3", 0.5]], "relaxed_in": "r²SCAN", "starting_structure": "a calculated one from the Open Quantum Materials Database"}, "ground_state": {"method": "r²SCAN", "program": "our DFT code", "energy_above_hull_meV_per_atom": 16, "magnetic_order": "ferrimagnetic"}, "notes_on_the_results": {"notes": ["The remaining notes are on the crystal's structure and ground state.", "Its opposed Ti moments are equal, as in an antiferromagnet, and it counts as ferrimagnetic only because no symmetry relates their sites. Only some starts reach its moments, and DFT often gives such a metal moments that the real one lacks, so this one's may not be real."]}, "run_times": {"this_property": ["Our DFT code, r²SCAN single point with Bader charges (8 atoms, 891 k-points, spin-polarised): 86 s on 4 vCPUs (AMD EPYC)."]}}